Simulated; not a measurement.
{"formula": "Sr2YMoO6", "space_group": "C2/m", "property": "band gap", "method": {"name": "HSE06, without phonons or spin–orbit coupling", "program": "dft", "known_error": "In our one test on a magnet of a 4d or 5d metal HSE06's gap was about 2 eV wider than the measured one, and in 44 magnetic insulators of 3d metals it missed by 0.7 eV on average."}, "notes": ["Those differ slightly, which adds to the error of any difference between the runs, and can by itself fail a check.", "Whether the gap is direct is judged in the zone of the magnetic cell, which is twice as large as the crystal's primitive cell and folds its bands.", "An atomic sphere holds only a third to three quarters of a 4d or 5d ion's spin.", "The remaining notes are on the crystal's structure and ground state.", "The gap in r²SCAN+U may be too narrow, but a U on Mo or W can also open a gap in a crystal that is really a metal.", "r²SCAN+U can choose the wrong magnetic order, or give one to a crystal that really has none.", "A U can give moments to a compound with one d electron that really has none, as it does the metal SrVO₃, and VO₂, whose ions really pair."], "caution": "Some of these results are doubtful; see the notes after them.", "values": {"band_gap_eV": 1.5, "gap_type": "indirect", "least_direct_gap_eV": 1.53, "sizes_of_the_largest_moments_within_atomic_spheres_μB": {"Mo": 0.51}}, "structure": {"cell": {"a": 9.956, "b": 5.865, "c": 5.883, "beta": 125.62}, "sites": [["Sr", "4i", 0.2477, 0, 0.7316], ["Y", "2a", 0, 0, 0], ["Mo", "2d", 0, 0.5, 0.5], ["O", "4i", 0.2726, 0, 0.1864], ["O", "8j", 0.049, 0.2604, 0.3128]], "relaxed_in": "r²SCAN+U (U = 2.7 eV on Mo)", "starting_structure": "a calculated one, made by putting other elements into a structure from the Materials Project or the Crystallography Open Database and relaxing it with the learned potential PET-OMat"}, "ground_state": {"method": "r²SCAN+U", "program": "dft", "energy_above_hull_meV_per_atom": 0, "band_gap_eV": 1.13, "magnetic_order": "antiferromagnetic"}, "notes_on_the_results": {"notes": ["HSE06 can hold up moments and open a false gap in a compound of a 4d or 5d metal that is really a metal, as many ruthenates and molybdates are."]}, "run_times": {"this_property": ["HSE06 single point with band energies (20 atoms, 24 k-points, bands at 5 k-points, spin-polarised): 60 s on 16 vCPUs (AMD EPYC).", "PBEsol+U single point, 2 runs (20 atoms, 8 k-points, spin-polarised): 10 to 12 s each on 4 vCPUs (AMD EPYC).", "PBEsol+U search for the lowest filling of the orbitals (20 atoms, 8 k-points, spin-polarised, light settings): 22 s on 4 vCPUs (AMD EPYC).", "HSE06 single point with band energies (20 atoms, 24 k-points, bands at 5 k-points, spin-polarised): 3.4 min on 16 vCPUs (AMD EPYC).", "Together these used 73 vCPU-minutes."]}}